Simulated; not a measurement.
{"formula": "KCuZrSe3", "space_group": "Cmcm", "property": "point defect", "of": {"defect": "Cu on K's site"}, "method": {"name": "r²SCAN supercell at one k-point, searched from several starting structures in PBEsol, corrected for its size, and set against HSE06's band edges", "program": "VASP 6.6.1, with our DFT code for the band edges and the permittivity, and pydefect 0.10.1 for the correction"}, "notes": ["Charges from +2 to −2 were calculated, in a supercell of 60 atoms whose images lie 10.2 Å apart. There, at one mean-value k-point, away from Γ, VASP relaxed 15 defect structures with PBEsol, and then, with r²SCAN, the best at each charge that the defect held. A relaxation stops, often at its first step in the second functional, once it is predicted to gain under 4 meV more in the first or 8 meV in the second, and that gain is counted. One that runs out of steps may have up to 50 meV left. The size correction (after Kumagai and Oba) uses a static permittivity of 8 to 137 by axis, from our DFT code's perturbation theory with r²SCAN. That functional gives this crystal a direct gap of only 0.51 eV, so the permittivity is a rough one, from a coarse k-mesh that avoids the points of high symmetry.", "Where Cu has a partly filled d or f shell, its levels are less sure, since r²SCAN misplaces such a shell.", "The remaining notes are on the crystal's structure and ground state.", "r²SCAN puts Cu's and Ag's filled d levels too high, so such a compound's gap is typically 0.6 to 1.1 eV too narrow, and can close."], "caution": "Some of these results are doubtful; see the notes after them.", "structure": {"cell": {"a": 3.898, "b": 14.682, "c": 10.206}, "sites": [["K", "4c", 0, 0.2519, 0.25], ["Cu", "4c", 0, 0.5328, 0.25], ["Zr", "4a", 0, 0, 0], ["Se", "4c", 0, 0.9328, 0.25], ["Se", "8f", 0, 0.3765, 0.5541]], "relaxed_in": "r²SCAN", "starting_structure": "a calculated one from the Materials Project"}, "values": {"host_band_gap_eV": 1.01, "stable_charges": [0], "transition_levels": [], "formation_energy_with_fermi_level_at_valence_band_top_eV": {"0": 0.51}, "formation_energy_with_fermi_level_in_mid_gap_eV": 0.51, "growth_for_these_energies": {"favours_the_defect": "most", "chemical_potentials_from_elements_at_0_K_eV": {"Cu": 0.0, "K": -2.63}, "in_equilibrium_with": ["solid Cu₂ZrSe₃ (structure by analogy)"]}, "opposite_growth": {"chemical_potentials_from_elements_at_0_K_eV": {"Cu": 0.0, "K": -1.59}, "in_equilibrium_with": ["solid K₂ZrSe₃ (structure by analogy)"], "adds_to_formation_energy_eV": 1.04}}, "ground_state": {"method": "r²SCAN", "program": "our DFT code", "energy_above_hull_meV_per_atom": 0, "magnetic_order": "none"}, "notes_on_the_results": {"notes": ["Aligned by the mean electrostatic potential, HSE06's valence-band top lies 0.39 eV below r²SCAN's, and its conduction-band bottom 0.11 eV above r²SCAN's, whose gap is 0.51 eV with the supercell's settings. Unless it is said below, a deep level stays put while those edges move, so its depth changes by that edge's shift.", "The defect is neutral at every Fermi level, with no level in the gap.", "At a charge of 0, it has 3 Se at 2.28 to 2.35 Å and 1 Cu at 2.46 Å, where K had 8 Se at 3.29 to 3.60 Å, 2 Cu at 3.76 Å and 2 K at 3.90 Å (of which 2 K are now 4.44 Å away, 2 Cu are now 5.80 Å away and 5 Se are now 4.13 to 5.42 Å away), and lies 2.4 Å off the site.", "At a charge of 0 it has moved so far that it is really an interstitial beside a vacancy. An electron that might trap itself beside it wasn't sought. Only the nearest neighbours are listed, so longer bonds may be left out."], "on_the_method": {"known_error": "This sort of defect wasn't checked systematically, but donors' levels deeper than 0.1 eV were 0.4 eV from measured ones on average, and anion vacancies' 0.6 eV; formation energies were 0.5 eV off for Schottky and Frenkel pairs, nearly all in halides, and a like calculation of neutral oxygen vacancies was 0.8 eV off."}}, "run_times": {"this_property": ["Our DFT code, r²SCAN single point (12 atoms, 48 k-points): 15 s on 4 vCPUs (Intel Xeon Platinum 8488C).", "Our DFT code, HSE06 single point with band energies (12 atoms, 81 k-points, bands at 3 k-points): 5.0 min on 16 vCPUs (Intel Xeon).", "Our DFT code, r²SCAN single point with band energies (12 atoms, 81 k-points, bands at 4 k-points): 9 s on 4 vCPUs (AMD EPYC).", "Our DFT code, r²SCAN DFPT permittivity and Born charges with their ground state (12 atoms, 48 k-points): 2.6 min on 16 vCPUs (AMD EPYC).", "Our DFT code, r²SCAN DFPT Γ-point phonons with their ground state (12 atoms, 48 k-points): 41 min on 16 vCPUs (Intel Xeon).", "pydefect, finite-size charge corrections, 12 runs: 2 to 4 s each on 4 vCPUs (AMD EPYC), summing to 33 s.", "Its runs, timed or not, include those on the perfect crystal, and any on an element, but not those behind its hull of competing phases."]}}